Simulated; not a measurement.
{"formula": "Li3Mg2PdO6", "space_group": "C2/m", "property": "band gap", "method": {"name": "HSE06, without phonons or spin–orbit coupling", "program": "dft", "known_error": "In our tests HSE06 and r²SCAN disagreed on which magnets are half-metals, as on Co₂MnSi and Co₂FeSi, and we have no test of one spin's gap against measurement."}, "notes": ["HSE06 exaggerates a metal's splitting of the spins, and can make a half-metal of one that really has no such gap, or no moments.", "The calculation keeps the crystal's symmetry, so it could miss a gap that needs orbitals or charges to order, or atoms to pair.", "Spin–orbit coupling, which is left out, can open a gap in a partly filled 4d or 5d shell.", "The remaining notes are on the crystal's structure and ground state.", "Without a U, r²SCAN can turn an insulating oxide or halide with moments into a metal.", "r²SCAN can give a metal moments that are too large, or that the real one lacks, and can choose the wrong order."], "structure": {"cell": {"a": 5.133, "b": 8.905, "c": 5.067, "beta": 109.69}, "sites": [["Li", "2a", 0, 0, 0], ["Li", "4g", 0, 0.3388, 0], ["Mg", "4h", 0, 0.1673, 0.5], ["Pd", "2d", 0, 0.5, 0.5], ["O", "4i", 0.2555, 0, 0.7319], ["O", "8j", 0.2383, 0.3394, 0.7341]], "relaxed_in": "r²SCAN", "starting_structure": "a calculated one from the Alexandria database"}, "values": {"band_gap_eV": 0.0, "gap_of_one_spin_eV": 3.79, "sizes_of_the_largest_moments_within_atomic_spheres_μB": {"Pd": 0.3, "O": 0.11}}, "ground_state": {"method": "r²SCAN", "program": "dft", "energy_above_hull_meV_per_atom": 38, "band_gap_eV": 0.0, "magnetic_order": "ferromagnetic"}, "notes_on_the_results": {"notes": ["It is a half-metal in HSE06: the majority spin has a gap of 3.79 eV, with the Fermi level about 0.5 eV above the gap's lower edge.", "In r²SCAN it is a half-metal too.", "The remaining notes are on the crystal's structure and ground state.", "The ground state's Fermi level lies about 0.4 eV below a gap of about 2.0 eV, with 1 hole between them for every 12 atoms."]}, "run_times": {"this_property": ["HSE06 single point with band energies (12 atoms, 135 k-points, bands at 17 k-points, spin-polarised): 51 s on 16 vCPUs (Intel Xeon).", "PBEsol+U single point (12 atoms, 3×3×3 k-mesh, spin-polarised): 6 s on 4 vCPUs (Intel Xeon).", "HSE06 single point (12 atoms, 135 k-points, spin-polarised): 57 s on 16 vCPUs (Intel Xeon).", "Together these used 29 vCPU-minutes."]}}